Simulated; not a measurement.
{"formula": "MoTeSe", "space_group": "R3m", "property": "band gap under pressure", "method": {"name": "r²SCAN+rVV10, from cells of slightly less and more volume with the shape and atoms relaxed, at 0 K", "program": "dft", "known_error": "In our tests of r²SCAN on nine mostly stiff crystals without moments, the gap's dE/d ln V was on average 1.0 eV from the measured one and its dE/dP 7 meV per GPa, though a soft crystal's error per GPa can be many times that."}, "notes": ["Its molecules, chains or layers are only weakly bound to one another, so the modulus, and any slope per GPa, is rough.", "The slopes leave out spin–orbit coupling, which can change them.", "The remaining notes are on the crystal's structure and ground state.", "Without spin–orbit coupling, a narrow gap in r²SCAN+rVV10 of a compound of Sb, Te, Hg or Tl can be too wide as well as too narrow."], "caution": "Some of these results are doubtful; see the notes after them.", "structure": {"cell": {"a": 3.426, "c": 20.419}, "sites": [["Mo", "3a", 0, 0, 0], ["Te", "3a", 0, 0, 0.2426], ["Se", "3a", 0, 0, 0.4117]], "relaxed_in": "r²SCAN+rVV10", "starting_structure": "a calculated one from the Open Quantum Materials Database"}, "values": {"gap_slope_with_pressure_meV_per_GPa": -83.1, "gap_slope_with_log_volume_eV": 3.04, "least_direct_gap_slope_with_log_volume_eV": -0.86, "hydrostatic_bulk_modulus_GPa": 36.5}, "ground_state": {"method": "r²SCAN+rVV10", "program": "dft", "energy_above_hull_meV_per_atom": 27, "band_gap_eV": 0.82, "band_gap_with_spin_orbit_eV": 0.8, "magnetic_order": "none"}, "notes_on_the_results": {"notes": ["With 2% less and more volume (steps of 0.02 in ln V), and the shape and atoms relaxed, the pressure changes by +0.82 and −0.64 GPa, which is a bulk modulus of 36.5 GPa. Each 1% of volume changes a by 0.13% and c by 0.74%.", "The r²SCAN+rVV10 gap changes by −63 meV when squeezed and by +59 meV when stretched, so dE/d ln V is 3.04 eV and dE/dP is −83.1 meV per GPa.", "The least direct gap changes by +16 meV when squeezed and by −18 meV when stretched, so its dE/d ln V is −0.86 eV and its dE/dP is 23.6 meV per GPa.", "A slope of under 1 eV in the volume is within the method's error, so even its sign is unsure."]}, "run_times": {"this_property": ["r²SCAN+rVV10 relaxation in a fixed cell, 7 runs (3 atoms, 578 k-points): from 8 s (1 step) to 18 s (5 steps) on 4 vCPUs (AMD EPYC), summing to 82 s.", "r²SCAN+rVV10 single point with band energies, 3 runs (3 atoms, 432 k-points, bands at 59 k-points): 8 to 9 s each on 4 vCPUs (AMD EPYC), summing to 26 s.", "Together these used 7.2 vCPU-minutes."]}}